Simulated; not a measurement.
{"formula": "PdP2", "space_group": "C2/c", "property": "surface energy and band edges", "of": {"face": "(1 0 0)", "termination": "P, with Pd at 0.37 Å beneath it as cut"}, "method": {"name": "r²SCAN on a slab, with HSE06 for the band edges that are marked so", "program": "dft", "known_error": "In our tests on ten faces, ionisation energies were on average 0.4 eV off in HSE06 and 0.8 in r²SCAN, and up to 1.1 and 1.7 too low (MgO), and seven faces' affinities 0.3 and 0.4 eV off on average, and up to 0.9 and 1.2; the surface energy is untested."}, "notes": ["The band edges given are the crystal's own.", "Broken P–P bonds may be left dangling, and a face that rebonds can have a far lower energy and other band edges.", "The surface stress is rough: in our test on one face of a metal, it went from 0.8 to 1.9 N/m with the mesh and the thickness.", "The cut breaks 5.8 P–P (2.21 Å) bonds per nm², for the two new faces together.", "The slab is bare and stoichiometric. A learned potential (PET-OMat) chose its cut and starting positions, from which r²SCAN relaxed it, with its middle held. A reconstruction may have been missed."], "caution": "Some of these results are doubtful; see the notes after them.", "values": {"surface_energy_J_per_m2": 1.14, "ionisation_energy_eV": 5.37, "electron_affinity_eV": 4.81, "ionisation_energy_hse06_eV": 5.6, "electron_affinity_hse06_eV": 4.6, "work_function_eV": 5.25, "gap_at_face_eV": 0.0, "tensile_surface_stress_averaged_over_directions_N_per_m": -0.3, "outer_atoms_move_out_from_slab_middle_A": {"P": -0.29}}, "structure": {"cell": {"a": 6.894, "b": 5.864, "c": 5.887, "beta": 121.67}, "sites": [["Pd", "4c", 0.25, 0.25, 0], ["P", "8f", 0.1862, 0.1241, 0.334]], "relaxed_in": "r²SCAN", "starting_structure": "a calculated one from the Materials Project", "slab": {"atoms": 42, "thickness_A": 20.5, "surface_cell": {"a": 5.86, "b": 5.89, "gamma": 90.0}}}, "ground_state": {"method": "r²SCAN", "program": "dft", "energy_above_hull_meV_per_atom": 0, "magnetic_order": "none"}, "notes_on_the_results": {"notes": ["The face has states of its own at the Fermi level. Moments or a larger reconstruction could open a gap and lower the energy.", "HSE06 was run on a mesh that is coarse for a slab with no gap, so its band edges are less sure.", "The remaining notes are on the crystal's structure and ground state.", "At its size, the gap in r²SCAN is typically 20 to 40% too narrow, by our tests, and can be under half the real one."]}, "run_times": {"this_property": ["The learned potential PET-OMat, first guess at the structure, which DFT may not use (6 atoms): 14 s on 4 vCPUs (AMD EPYC).", "The learned potential PET-OMat, screening and relaxations of candidate slabs, 3 runs (at most 128 atoms): from 40 s (1 face) to 2.1 min (13 faces) on 16 vCPUs, summing to 3.7 min.", "r²SCAN relaxation in a fixed cell, 2 runs (30 atoms, cell with vacuum): 4 s (16 k-points, 5 steps) and 4 s (49 k-points, 4 steps) on one H100 GPU.", "r²SCAN relaxation in a fixed cell, 10 runs (cell with vacuum): from 24 s (48 atoms, 12 k-points, 5 steps) to 4.3 min (72 atoms, 35 k-points, 6 steps) on 16 vCPUs, summing to 13 min.", "r²SCAN single point, 19 runs: from 8 s (12 atoms, 180 k-points) to 6.7 min (72 atoms, 70 k-points, cell with vacuum) on 16 vCPUs, summing to 24 min.", "r²SCAN single point, 4 runs: from 18 s (6 atoms, 315 k-points) to 47 s (30 atoms, 16 k-points, cell with vacuum) on 4 vCPUs, summing to 2.1 min.", "HSE06 single point with band energies (6 atoms, 150 k-points, bands at 10 k-points): 23 s on 16 vCPUs (AMD EPYC).", "r²SCAN single point with band energies, 2 runs (6 atoms, bands at 1 k-point): 6 s (150 k-points) and 7 s (175 k-points) on 4 vCPUs (Intel Xeon).", "r²SCAN single point with band energies, 3 runs (cell with vacuum): from 68 s (48 atoms, 28 k-points, bands at 22 k-points) to 1.9 min (36 atoms, 35 k-points, bands at 38 k-points) on 16 vCPUs (Intel Xeon), summing to 4.9 min.", "HSE06 single point, 5 runs (cell with vacuum): from 70 s (24 atoms, 12 k-points) to 7.1 min (48 atoms, 12 k-points) on 16 vCPUs (Intel Xeon), summing to 15 min.", "Together these used 17 vCPU-hours and 7 s of an H100.", "These runs were for 5 cuts of its faces together."]}}